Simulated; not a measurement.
{"property": "binding energies and charge levels of a defect pair", "host": "zinc-blende BAs", "formula": "BAs", "space_group": "F-43m", "defect": "Be on a site of B next to Be on a site of B", "symbol": "Be_B–Be_B", "method": "The defects' values and the gaps are calculated by DFT, and not measured. The main ones are the hybrid HSE06's, with r²SCAN's beside them where those were obtained. The program is the DFT code, a plane-wave PAW code, at 420 eV, with one mean-value k-point in each supercell. In every functional the cell is held at r²SCAN's lattice, and the host's sites and the distances between them are r²SCAN's. At each charge r²SCAN relaxed many starts in the small cell (sites, bonds made or broken, spins and random moves), and the best of those in the main cell. HSE06 then relaxed the best few at the charges that might be stable, with further starts where a carrier might settle on one atom. In the main cell the lowest states' energies add r²SCAN's change from that k-point to a 2×2×2 mesh. Charged cells have Kumagai and Oba's correction (Phys. Rev. B 89, 195205), by our own code, with the static permittivity. Band edges are the perfect crystal's in the same functional, a hybrid's from a coarse mesh plus r²SCAN's change to a fine one, and they aren't shifted to the measured gap. As a check of the size, r²SCAN's lowest structures were relaxed again in the large cell. There is no spin–orbit coupling, dispersion term or vibrational energy. Each run's spin is collinear and fixed. Open shells with no net spin were tried only on dangling bonds in a covalent crystal, or where some moments had turned over by themselves. Holes on separate anions were mostly tried only with parallel spins, so their net spin is undecided.", "known_error": "Against 60 measured levels of pairs, most of them in Si and none a deep one in an oxide, this method's HSE06 missed by 0.09 eV on average and by at most 0.42, so close levels or spins may be in the wrong order, and 14 of the 60 came out metastable or at or beyond a band's edge. Against 18 measured binding energies HSE06 missed by 0.21 eV on average and by at most 0.74, nearly always binding too strongly. Other functionals' values weren't checked against measurements. Levels in wide-gap oxides and nitrides are probably less sure, since they move with the share of exact exchange. The large cell moved about 95% of r²SCAN's levels and bindings by 0.09 eV or less, though it tends to move a layered host's further. Searching 61 defects again, with three times the random moves, found a lower state in HSE06 for 5 of them, by 0.2 to 0.5 eV, and at 7 of 183 stable charges.", "definitions": "The two parts are nearest neighbours of their kinds of site, and an interstitial lies beside its partner or on an atom beside it. A binding energy is the separate parts' energy less the pair's, so it's positive where they attract. At a fixed charge the parts share it in the cheapest way that their counted states allow, which may leave a hole (h⁺) or an electron (e⁻) to the crystal. At a given Fermi level each has its own stable charge, and electrons come and go at that level. A neutral defect is the lowest of its neutral state and its charged ones with their carriers given to the crystal, at the band's edge or self-trapped. Each charge has the lowest sites, shape and spin that were found for it, so a level may join states on unlike sites. Levels are thermodynamic. Stable charges, structures and unlabelled values are HSE06's. A level at or just beyond an edge is of a localised state, and may lie inside the real gap, above all where HSE06's is too narrow. Another functional's values are for the same charges, from its own valence band, and may lie outside its own gap. They're left out where no such state was obtained in it, or its lowest isn't counted. A state isn't counted if a carrier has over 30% of its weight spread on the far half of the atoms, so shallow, hydrogen-like levels are missing, and such a donor or acceptor shows as charged across the gap. Nor is one in which the host breaks down at an extreme charge, by joining its anions with more holes than the parts bring or by further atoms leaving their sites, though most that have a milder charge's shape do count, as do most pairs with v_O at +2. Such states weren't searched in full. A state's energy is its cell's less the perfect cell's, with its electrons exchanged at the valence band's top and no reservoir for its atoms. Its nearest atoms are in Å from its middle. An atom's moment is the spin in its share of the cell, which can be a neighbour's dangling bond's. A small v is a vacancy.", "notes_with_values_in_HSE06_unless_they_name_another_method": [], "band_gap_eV": {"HSE06": 1.83, "r2SCAN": 1.38}, "binding_energies": {"at_fixed_charge": [{"reaction": "Be_B(-1) + Be_B(-1) + 2 h⁺ → Be_B–Be_B(0)", "binding_eV": {"HSE06": 0.15}}, {"reaction": "Be_B(-1) + Be_B(-1) + h⁺ → Be_B–Be_B(-1)", "binding_eV": {"HSE06": 0.01}}, {"reaction": "Be_B(-1) + Be_B(-1) → Be_B–Be_B(-2)", "binding_eV": {"HSE06": -0.44, "r2SCAN": -0.43, "r2SCAN_in_the_large_cell": -0.43}}], "by_fermi_level_in_HSE06": [{"fermi_level": "the valence band's top", "reaction": "Be_B(-1) + Be_B(-1) → Be_B–Be_B(0) + 2 e⁻", "binding_eV": {"HSE06": 0.15}}, {"fermi_level": "mid-gap", "reaction": "Be_B(-1) + Be_B(-1) → Be_B–Be_B(-2)", "binding_eV": {"HSE06": -0.44}}, {"fermi_level": "the conduction band's bottom", "reaction": "Be_B(-1) + Be_B(-1) → Be_B–Be_B(-2)", "binding_eV": {"HSE06": -0.44}}], "between_neutral_defects_in_HSE06": {"binding_eV": {"HSE06": 0.15}, "with_their_carriers_in_the_crystal": ["Be_B(-1)"]}, "further_apart_in_r2SCAN": {"charge": -2, "about": "Some pairings beyond nearest neighbours, on the nearest pair's kinds of site, each relaxed once at its spin, with no search. A negative energy means that it's bound more strongly.", "pairings": [{"sites_apart_Å": 4.78, "energy_above_the_nearest_pair_eV": {"r2SCAN": -0.14}}]}}, "stable_charges_in_HSE06": [0, -1, -2], "charge_transition_levels": [{"transition": "(0/-1)", "above_valence_band_eV": {"HSE06": 0.14}, "below_conduction_band_in_HSE06_eV": 1.69}, {"transition": "(-1/-2)", "above_valence_band_eV": {"HSE06": 0.45, "r2SCAN": 0.34, "r2SCAN_in_the_large_cell": 0.36}, "below_conduction_band_in_HSE06_eV": 1.38}], "parts_alone": {"Be_B": {"stable_charges_in_HSE06": [-1], "charge_transition_levels": []}}, "states": [{"method": "HSE06, with r²SCAN's change to the finer mesh in its energy", "charge": 0, "stable_for_fermi_levels_eV": [0.0, 0.14], "net_spin_μB": 0, "structure": "One Be lies on a 4-fold site of B, with 4 As at 2.12 to 2.20 Å. One Be lies on a 4-fold site of B, with 4 As at 2.12 to 2.19 Å. Those two atoms are 3.30 Å apart.", "energy_eV": {"HSE06": 127.737}, "of_which_Kumagai_Oba_correction_eV": 0, "nearest_atoms": ["Be 1.17 -1.17 0.00", "Be -1.17 1.17 0.00", "As 2.43 0.06 1.19", "As 0.06 2.42 1.19", "As -0.06 -2.43 1.19", "As -2.43 -0.06 1.19", "As 0.00 0.00 -1.42", "As -2.41 2.40 -1.32", "As 2.41 -2.41 -1.32"]}, {"method": "HSE06, with r²SCAN's change to the finer mesh in its energy", "charge": -1, "stable_for_fermi_levels_eV": [0.14, 0.45], "net_spin_μB": 1, "structure": "One Be lies on a 4-fold site of B, with 4 As at 2.13 to 2.17 Å. One Be lies on a 4-fold site of B, with 4 As at 2.13 to 2.16 Å. Those two atoms are 3.34 Å apart. Its largest moments, in μB, are 0.14 on As.", "energy_eV": {"HSE06": 127.874}, "of_which_Kumagai_Oba_correction_eV": 0.176, "nearest_atoms": ["Be 1.18 0.00 1.18", "Be -1.18 0.00 -1.18", "As 2.43 -1.21 -0.05", "As 0.05 -1.21 -2.42", "As -2.42 -1.21 0.06", "As -0.05 -1.21 2.43", "As 0.00 1.37 0.01", "As -2.42 1.28 -2.41", "As 2.42 1.28 2.42"]}, {"method": "HSE06, with r²SCAN's change to the finer mesh in its energy", "charge": -2, "stable_for_fermi_levels_eV": [0.45, 1.83], "net_spin_μB": 0, "structure": "One Be lies on a 4-fold site of B, with 4 As at 2.12 to 2.14 Å. One Be lies on a 4-fold site of B, with 4 As at 2.13 to 2.14 Å. Those two atoms are 3.39 Å apart.", "energy_eV": {"HSE06": 128.319}, "of_which_Kumagai_Oba_correction_eV": 0.591, "nearest_atoms": ["Be -1.20 0.00 1.20", "Be 1.20 0.00 -1.20", "As 0.00 -1.28 0.00", "As 2.43 -1.22 -2.43", "As -2.44 -1.21 2.44", "As 2.42 1.25 0.05", "As -0.05 1.25 -2.42", "As 0.04 1.25 2.42", "As -2.42 1.25 -0.04"]}], "search": {"charges_tried": [-4, -3, -2, -1, 0, 1, 2], "r2SCAN_relaxations_in_the_small_cell": 272, "r2SCAN_relaxations_in_the_main_cell": 10, "HSE06_relaxations": 3}, "host_crystal": {"lattice": "relaxed in r²SCAN", "primitive_cell_Å": ["2.3919 -2.3919 0.0000", "-2.3919 0.0000 -2.3919", "2.3919 2.3919 0.0000"], "atoms_Å": ["B 0.0000 0.0000 0.0000", "As 1.1960 -1.1960 -1.1960"], "static_permittivity_in_r2SCAN_xx_yy_zz": [9.4, 9.4, 9.4], "supercells": {"small": {"atoms": 64, "nearest_image_Å": 9.6}, "main": {"atoms": 216, "nearest_image_Å": 14.4, "matrix": [[-3, 0, 3], [-3, 0, -3], [-3, -6, -3]], "k_point": [0.23, -0.23, -0.25]}, "large": {"atoms": 512, "nearest_image_Å": 19.1}}}, "run_times": ["search of many r²SCAN relaxations, four at a time, in the small cell, 9 runs (64 atoms): 344 to 808 s each on 16 vCPUs (AMD EPYC).", "r²SCAN relaxation, in the main cell, 12 runs: 4 to 6 s each on one H100.", "HSE06 band edges, in the primitive cell (2 atoms): 8 s on 32 vCPUs (AMD EPYC).", "r²SCAN band edges, in the primitive cell, 2 runs (2 atoms): 6 to 22 s each on 32 vCPUs (AMD EPYC).", "HSE06 relaxation, in the main cell, 4 runs: 8 to 19 s each on one H100.", "r²SCAN single point, in the main cell on 2×2×2 k-points, 8 runs: 6 to 10 s each on one H100.", "r²SCAN single point, in the main cell, 3 runs: 4 to 5 s each on one H100.", "r²SCAN relaxation, in the large cell, 4 runs: 9 to 18 s each on one H100."]}